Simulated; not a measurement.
{"formula": "RuS2", "space_group": "Pa-3", "property": "point defect", "of": {"defect": "N on S's site"}, "method": {"name": "r²SCAN supercell at one k-point, searched from several starting structures in PBEsol, corrected for its size, and set against HSE06's band edges", "program": "VASP 6.6.1, with our DFT code for the band edges and the permittivity, and pydefect 0.10.1 for the correction", "known_error": "Twenty-four acceptors' levels were 0.26 eV from measured ones on average, and mostly too deep; formation energies were 0.5 eV off for Schottky and Frenkel pairs, nearly all in halides, and a like calculation of neutral oxygen vacancies was 0.8 eV off."}, "notes": ["Charges from +1 to −1 were calculated, in a supercell of 48 atoms whose images lie 9.8 Å apart. There, at one mean-value k-point, away from Γ, VASP relaxed seven defect structures with PBEsol, and then, with r²SCAN, the best at each charge that the defect held. A relaxation stops, often at its first step in the second functional, once it is predicted to gain under 4 meV more in the first or 8 meV in the second, and that gain is counted. One that runs out of steps may have up to 50 meV left. The size correction (after Kumagai and Oba) uses a static permittivity of 17.5.", "N₂ is taken as no richer than at 1000 K and 1 bar, and all else is at 0 K."], "structure": {"cell": {"a": 5.632}, "sites": [["Ru", "4a", 0, 0, 0], ["S", "8c", 0.3879, 0.3879, 0.3879]], "relaxed_in": "r²SCAN", "starting_structure": "a measured one from the Crystallography Open Database"}, "values": {"host_band_gap_eV": 1.73, "stable_charges": [1, 0, -1], "transition_levels": [{"charges": "+1/0", "above_valence_band_eV": 0.74, "below_conduction_band_eV": 1.0}, {"charges": "0/-1", "above_valence_band_eV": 0.96, "below_conduction_band_eV": 0.78}], "formation_energy_with_fermi_level_at_valence_band_top_eV": {"+1": 2.43, "0": 3.17, "-1": 4.13}, "formation_energy_with_fermi_level_in_mid_gap_eV": 3.17, "growth_for_these_energies": {"favours_the_defect": "most", "chemical_potentials_from_elements_at_0_K_eV": {"N": -1.03, "S": -1.05}, "in_equilibrium_with": ["N₂ gas at 1000 K and 1 bar", "elemental Ru"]}, "unpaired_electrons": {"+1": 0, "0": 1, "-1": 0}}, "ground_state": {"method": "r²SCAN", "program": "our DFT code", "energy_above_hull_meV_per_atom": 0, "magnetic_order": "none"}, "notes_on_the_results": {"notes": ["Aligned by the mean electrostatic potential, HSE06's valence-band top lies 0.64 eV below r²SCAN's, and its conduction-band bottom 0.23 eV above r²SCAN's, whose gap is 0.86 eV with the supercell's settings. Unless it is said below, a deep level stays put while those edges move, so its depth changes by that edge's shift.", "At a charge of −1, it has 1 S at 1.76 Å and 3 Ru at 2.32 to 2.35 Å, where S had 1 S at 2.19 Å and 3 Ru at 2.36 Å. At a charge of 0, with one unpaired electron and 74% of the atoms' spin on two Ru and one N, it has 1 S at 1.75 Å and 2 Ru at 2.17 to 2.26 Å, where S had 1 S at 2.19 Å and 3 Ru at 2.36 Å (of which 1 Ru is now 2.59 Å away), and lies 0.3 Å off the site. At a charge of +1, it has 1 S at 1.89 Å and 2 Ru at 1.99 to 2.08 Å, where S had 1 S at 2.19 Å and 3 Ru at 2.36 Å (of which 1 Ru is now 2.93 Å away), and lies 0.5 Å off the site.", "The following capture's numbers are only for information, and aren't settled, since its level may in truth be shallow. At a charge of −1 the defect can capture a hole from the valence-band top, which frees 0.96 eV. The atoms then move, by 1.2 amu^½ Å in mass-weighted distance, and give 0.14 eV to phonons, so the emission peaks at 0.82 eV. By the forces that set off that motion, the phonons' mean energy is 31 meV, and so the Huang–Rhys factor is 4.5. That makes the band 0.16 eV wide at half its height in the cold, and 0.21 eV at 300 K. The two states' parabolas cross 1.2 eV up, which is the classical barrier to capture without light. Any error in HSE06's gap passes into these energies.", "The depth of the level (0/−1) is nearly all the valence-band top's move to HSE06's and the size correction, so it may in truth be shallow. The charge 0 is stable by only 0.11 eV, which is within this method's error, so it may not be stable at all. Only the nearest neighbours are listed, so longer bonds may be left out.", "The remaining notes are on the crystal's structure and ground state.", "An estimate puts this formula's other structure higher. It rests on a stored DFT result in ABINIT's r²SCAN, shifted by a fit to the scale of our DFT code's r²SCAN. Only the shift depends on a structure that a learned potential relaxed.", "At its size, the gap in r²SCAN is typically 20 to 40% too narrow, by our tests, and can be under half the real one."]}, "run_times": {"this_property": ["Our DFT code, r²SCAN single point (12 atoms, 54 k-points): 6 s on 4 vCPUs (AMD EPYC).", "Our DFT code, HSE06 single point with band energies (12 atoms, 5×5×5 k-mesh, bands at 3 k-points): 54 s on 16 vCPUs (AMD EPYC).", "Our DFT code, r²SCAN single point with band energies (12 atoms, 5×5×5 k-mesh, bands at 4 k-points): 6 s on 4 vCPUs (AMD EPYC).", "Our DFT code, r²SCAN DFPT Γ-point phonons, permittivity and Born charges with their ground state (12 atoms, 128 k-points, further k-points of its own for the field's response): 30 s on 16 vCPUs (AMD EPYC).", "pydefect, finite-size charge corrections, 7 runs: 2 to 3 s each on 4 vCPUs, summing to 16 s.", "Its runs, timed or not, include those on the perfect crystal, and any on an element, but not those behind its hull of competing phases."]}}